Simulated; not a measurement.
{"what": "the O 1s, Al 2p, Ti 2p and C 1s XPS lines at a defect", "defect": "interstitial O", "place": "4.0 Å inside the electrode from interface 1", "stack": "amorphous HfO₂ between Ti₃AlC(001) electrodes", "series": ["XPS lines: Interstitial O, in a stack of amorphous HfO₂ between Ti₃AlC(001) electrodes, by its depth", "XPS lines: Interstitial O inside the electrode, for amorphous HfO₂ between electrodes, by the electrode"], "model": "The clean cell has 285 atoms and an area of 139 Å², with sides of 11.8 and 11.8 Å. It repeats the electrode and the oxide with no vacuum, so it's a shorted capacitor with two interfaces, whose outer planes of metal are 18.5 Å apart. The electrode is 5 atomic planes of cubic antiperovskite Ti₃AlC(001), ending in its planes of Ti and Al, as a stand-in for TiAlC. It has r²SCAN's lattice. The oxide has its exact formula, with no further oxygen for the electrode. So thin a glass lies partly in layers along the electrodes. The learned potential PET-MAD melted the oxide and cooled it over 19 ps to its bulk's density, with springs that kept the electrode whole and the layers from mixing. r²SCAN took the lowest of 3 such stacks, tried 14 local disturbances on it (none of the last round lowered it by over 0.06 eV), and relaxed its atoms and period. It is one model, and a real interface has many structures. A barrier comes from a straight line through the oxide's inner potentials, extended towards the metal, though in a glass they can bend. ", "method": "XPS binding energies by ΔSCF in VASP 6.6.1, with plane waves to 420 eV and PAW potentials, in the meta-GGA r²SCAN, the meta-GGA LAK and the GGA PBEsol, each self-consistent. A binding energy is the total energy with one core electron taken from one atom, less the ground state's, with the atoms held. The valence electrons relax about the hole. The hole is spherical and has no spin, and the other core electrons are frozen, so there are no multiplets, spin–orbit splittings, satellites or widths. The structures were relaxed beforehand in our DFT code's r²SCAN. The runs have the one k-point (¼, ¼, 0), 0.2 eV of Gaussian smearing and no spin. The electron goes to the Fermi level, so the cell stays neutral. The hole's periodic images are removed by this study's own model of a Gaussian charge between grounded plates, with the oxide's calculated optical permittivity. The metal's electrons screen the hole, partly on its own atom, whose gain is counted in the bands within about 1 eV of the Fermi level. Holes are made only in the metal and within about 5.5 Å of it, since in so small a cell a further one and its images can pull the oxide's conduction band down to the Fermi level. The defect has the lowest form that a search found near its site, from starts that were built by rule or proposed by learned potentials. It's named as it was built, and its bonds show what it became. Only a few of the added and near atoms have a hole. Most near ones were picked for a bond to an added atom or for the largest change of their potential in our DFT code, so they aren't typical. The Fermi level sets its charge. Its own images are removed by that model too, with the static permittivity and a charge that is fitted to the far atoms' levels. The PAW files are Al_GW, C, Hf_sv_GW, O and Ti_sv. Where mixing didn't settle, a run went on by direct minimisation, and any error from FEXCP is that first try's.", "known_errors": "Against measurements, this study's HSE06 values (r²SCAN's at metals) were off on average by 0.32 eV (28.4%) in 55 shifts of atoms at interfaces or defects (with the right sign in 50 of the 51 of 0.3 eV or more), 0.33 eV (12.1%) in 16 shifts between layers (with the right sign in 16 of the 16 of 0.3 eV or more) and 0.42 eV (42% of a typical shift of 1 eV) in 38 lines counted from another element's or from a metal's Fermi level. Our marks are 25% with nine right signs in ten for each of the first two groups, and 0.5 eV for the third. By those, the first misses. Without GeO₂'s values, whose miss led us to change Ge's PAW file, the first group was 0.29 eV (26.6%) off, and the first misses. 49 more measured values have no calculated one. A measured peak's assignment to a bonding is itself often inferred, and some were measured on another shell, as Ga's and Ge's 3d. Of the shifts in the first two groups, O's 12 were 0.50 eV (32.1%) off. As a test of the frozen core, HSE06's shifts between gas molecules were set against all-electron ΔSCF in PySCF: O 1s was, on average over 15 shifts, 0.02 eV (1%) off; Al 2p was, on average over 2 shifts, 0.15 eV (12%) off; Ti 2p was, in one shift, 0.29 eV (7%) too large; C 1s was, on average over 6 shifts, 0.09 eV (2%) off, mostly too large. The oxide's binding energies include this model's interface dipole, and are probably too high: against 18 measurements, such stacks' barriers for electrons in our DFT code's HSE06 were 0.8 eV off on average (25%) with oxidised interfaces and 1.3 eV (42%) with stoichiometric ones, mostly too low. In r²SCAN, in two stacks on Ru, a 4 × 4 mesh of k-points lowered the metal's line by 0.12 to 0.13 eV, which can be most of a metal atom's shift, and six of the oxide's by up to 0.06 eV (6% of a shift of 1 eV). In four stacks, twice the area moved eight of the oxide's lines by −0.07 to +0.12 eV. It raised most those whose hole draws part of an electron into the oxide, as happens where the barrier is low. ", "notes": ["With spin, our DFT code's r²SCAN gives some of the clean stack's atoms moments of up to 0.6 μB, which these runs lack."], "conventions": "A shift is positive where the binding energy is higher, and counts from a layer's mean line in the clean stack: O 1s from that of the amorphous HfO₂ and Al 2p, Ti 2p and C 1s from that of the electrode. A mean line is that of the layer's regular inner atoms, with their mean initial state and the mean screening of up to three of them. In the oxide they are those 3 to 5.5 Å from the metal, which screens them more than it would a thick film, and so unevenly that this zero is uncertain by a few tenths of an eV. A shift's initial-state part is that of the core's Kohn–Sham level in the ground state, and its final-state part is the rest, which comes from how the hole is screened. Each binding energy is calculated as a difference from the same line in a gas, and put on an absolute scale by the measured O 1s at 539.9 eV in H₂O (as given in Huang, J. Chem. Theory Comput., 20, 7990, 2024), Al 2p at 79.33 eV in Al(C₅H₇O₂)₃ (as given in Schaaf, Lawrence Berkeley Laboratory preprint LBL-4176, 1975, on an old scale that is probably about 0.2 eV low), Ti 2p₃/₂ at 465.4 eV in TiCl₄ (as given in Kahk, Faraday Discuss., 236, 364, 2022) and C 1s at 290.91 eV in CH₄ (as given in Huang, J. Chem. Theory Comput., 20, 7990, 2024). A shift uses no measured value. Bader charges are our DFT code's, in r²SCAN, without the hole. Atoms keep their numbers in the clean stack. A depth counts from the plane that divides two layers, which an interface's own atoms can lie on either side of. Added atoms follow the last. A change is an atom's binding energy with the defect, less its own in the clean stack. Places in Å count from the defect's centre, with z across the layers.", "mean_lines_of_the_clean_stack": [{"line": "Ti 2p", "layer": "electrode", "inner_atoms": 17, "of_which_a_hole_counts_in_the_mean": 1, "shift_eV": "the zero", "Ti 2p₃/₂ binding energy from the Fermi level, eV": {"r²SCAN": 454.23, "LAK": 454.17, "PBEsol": 454.62}, "standard_deviation_of_their_initial_state_shifts_in_PBEsol_eV": 0.08}, {"line": "Al 2p", "layer": "electrode", "inner_atoms": 8, "of_which_a_hole_counts_in_the_mean": 1, "shift_eV": "the zero", "Al 2p binding energy from the Fermi level, eV": {"r²SCAN": 72.15, "LAK": 72.19, "PBEsol": 72.46}, "standard_deviation_of_their_initial_state_shifts_in_PBEsol_eV": 0.05}, {"line": "C 1s", "layer": "electrode", "inner_atoms": 16, "of_which_a_hole_counts_in_the_mean": 1, "shift_eV": "the zero", "C 1s binding energy from the Fermi level, eV": {"r²SCAN": 282.1, "LAK": 282.11, "PBEsol": 282.45}, "standard_deviation_of_their_initial_state_shifts_in_PBEsol_eV": 0.03}, {"line": "O 1s", "layer": "amorphous HfO₂", "inner_atoms": 40, "of_which_a_hole_counts_in_the_mean": 3, "shift_eV": "the zero", "O 1s binding energy from the Fermi level, eV": {"r²SCAN": 531.42, "LAK": 531.39, "PBEsol": 531.46}, "standard_deviation_of_their_initial_state_shifts_in_PBEsol_eV": 0.31, "part of the line that is screening by the other layers, in the continuum model, eV": -0.3}], "the_same_atoms_in_the_clean_stack": [{"atom": "Al56", "place": "4.1 Å into the electrode from the electrode's outer plane at interface 1", "bonds_angstrom": {"Ti42": 2.787, "Ti52": 2.793, "Ti55": 2.808, "Ti50": 2.819, "Ti39": 2.902, "Ti79": 2.941, "Ti20": 2.98, "Ti60": 2.981, "Ti34": 3.036, "Ti59": 3.08, "Ti19": 3.113, "Ti74": 3.129}, "bader_charge": -1.37, "Al 2p shift, eV": {"r²SCAN": -0.06, "LAK": -0.06, "PBEsol": -0.06}, "parts_of_PBEsol's_shift_eV": {"initial_state": -0.06, "final_state": 0.0}, "Al 2p binding energy from the Fermi level, eV": {"r²SCAN": 72.09, "LAK": 72.13, "PBEsol": 72.4}}, {"atom": "Ti39", "place": "2.0 Å into the electrode from the electrode's outer plane at interface 2", "bonds_angstrom": {"C33": 2.076, "C40": 2.095, "Al14": 2.824, "Al56": 2.902, "Al16": 2.915, "Al54": 2.993}, "bader_charge": 1.24, "Ti 2p shift, eV": {"r²SCAN": 0.06, "LAK": 0.07, "PBEsol": 0.06}, "parts_of_PBEsol's_shift_eV": {"initial_state": 0.06, "final_state": 0.0}, "Ti 2p₃/₂ binding energy from the Fermi level, eV": {"r²SCAN": 454.29, "LAK": 454.24, "PBEsol": 454.68}}, {"atom": "C73", "place": "2.0 Å into the electrode from the electrode's outer plane at interface 1", "bonds_angstrom": {"Ti72": 2.077, "Ti79": 2.078, "Ti74": 2.092, "Ti50": 2.1, "Ti71": 2.104, "Ti90": 2.127}, "bader_charge": -2.31, "C 1s shift, eV": {"r²SCAN": 0.04, "LAK": 0.04, "PBEsol": 0.04}, "parts_of_PBEsol's_shift_eV": {"initial_state": 0.05, "final_state": -0.01}, "C 1s binding energy from the Fermi level, eV": {"r²SCAN": 282.13, "LAK": 282.15, "PBEsol": 282.49}}], "with_the_defect": [{"place": "4.0 Å into the electrode from the electrode's outer plane at interface 1", "new_bonds_angstrom": {"Ti39–O286": 2.08, "Ti50–O286": 2.03, "Ti55–O286": 2.03, "Al56–O286": 1.84, "Ti79–O286": 2.07}, "atoms_with_a_hole": [{"atom": "O286", "which": "added", "place": "4.0 Å into the electrode from the electrode's outer plane at interface 1", "bonds_angstrom": {"Al56": 1.836, "Ti55": 2.028, "Ti50": 2.028, "Ti79": 2.072, "Ti39": 2.081}, "bader_charge": -1.62, "O 1s shift, eV": {"r²SCAN": 0.2, "LAK": 0.08, "PBEsol": 0.33}, "parts_of_PBEsol's_shift_eV": {"initial_state": 0.8, "final_state": -0.47}, "O 1s binding energy from the Fermi level, eV": {"r²SCAN": 531.62, "LAK": 531.47, "PBEsol": 531.8}}, {"atom": "Al56", "which": "bonded to the added O", "place": "4.1 Å into the electrode from the electrode's outer plane at interface 1", "bonds_angstrom": {"O286": 1.836, "Ti42": 2.673, "Ti52": 2.679, "Ti20": 2.82, "Ti60": 2.841, "Ti34": 3.109, "Ti59": 3.169, "Ti19": 3.192, "Ti74": 3.21}, "bader_charge": -0.48, "Al 2p shift, eV": {"r²SCAN": 0.49, "LAK": 0.48, "PBEsol": 0.44}, "parts_of_PBEsol's_shift_eV": {"initial_state": 0.33, "final_state": 0.11}, "Al 2p binding energy from the Fermi level, eV": {"r²SCAN": 72.64, "LAK": 72.67, "PBEsol": 72.89}, "change_eV": {"r²SCAN": 0.55, "LAK": 0.54, "PBEsol": 0.5}, "parts_of_PBEsol's_change_eV": {"initial_state": 0.39, "final_state": 0.11}}, {"atom": "Ti39", "which": "bonded to the added O", "place": "2.1 Å into the electrode from the electrode's outer plane at interface 2", "bonds_angstrom": {"C33": 2.075, "O286": 2.081, "C40": 2.094, "Al14": 2.862, "Al16": 2.908}, "bader_charge": 1.38, "Ti 2p shift, eV": {"r²SCAN": 0.28, "LAK": 0.28, "PBEsol": 0.27}, "parts_of_PBEsol's_shift_eV": {"initial_state": 0.24, "final_state": 0.03}, "Ti 2p₃/₂ binding energy from the Fermi level, eV": {"r²SCAN": 454.51, "LAK": 454.45, "PBEsol": 454.89}, "change_eV": {"r²SCAN": 0.22, "LAK": 0.21, "PBEsol": 0.21}, "parts_of_PBEsol's_change_eV": {"initial_state": 0.18, "final_state": 0.03}}, {"atom": "C73", "which": "3.0 Å from the defect's centre", "place": "2.0 Å into the electrode from the electrode's outer plane at interface 1", "bonds_angstrom": {"Ti79": 2.077, "Ti72": 2.081, "Ti50": 2.098, "Ti74": 2.108, "Ti71": 2.12, "Ti90": 2.126}, "bader_charge": -2.28, "C 1s shift, eV": {"r²SCAN": 0.06, "LAK": 0.06, "PBEsol": 0.06}, "parts_of_PBEsol's_shift_eV": {"initial_state": 0.08, "final_state": -0.02}, "C 1s binding energy from the Fermi level, eV": {"r²SCAN": 282.16, "LAK": 282.17, "PBEsol": 282.51}, "change_eV": {"r²SCAN": 0.02, "LAK": 0.02, "PBEsol": 0.02}, "parts_of_PBEsol's_change_eV": {"initial_state": 0.04, "final_state": -0.02}}], "near_atoms_angstrom": {"O286": [0.0, 0.0, 0.0], "Al56": [-1.3, -1.29, -0.04], "Ti55": [-1.23, 1.61, 0.0], "Ti50": [1.61, -1.23, 0.0], "Ti79": [0.29, 0.27, 2.03], "Ti39": [0.26, 0.25, -2.05], "Al54": [1.95, 1.93, -0.02], "C40": [-1.14, 1.81, -2.05], "C33": [1.79, -1.15, -2.08], "C80": [-1.14, 1.82, 2.07], "C73": [1.81, -1.15, 2.08], "Ti59": [-2.64, 0.38, 2.31], "Ti34": [0.32, -2.65, -2.31], "Ti74": [0.42, -2.73, 2.25], "Ti19": [-2.68, 0.43, -2.35], "Ti38": [0.4, 3.21, -1.9], "Ti71": [3.28, 0.36, 1.82]}, "PBEsol's initial-state changes of the near atoms' lines, with no hole, eV": {"Al56 2p": 0.39, "Ti55 2p": 0.16, "Ti50 2p": 0.17, "Ti79 2p": 0.17, "Ti39 2p": 0.18, "Al54 2p": -0.02, "C40 1s": 0.03, "C33 1s": 0.02, "C80 1s": 0.02, "C73 1s": 0.04, "Ti59 2p": -0.04, "Ti34 2p": -0.04, "Ti74 2p": -0.04, "Ti19 2p": -0.04, "Ti38 2p": 0.0, "Ti71 2p": 0.01}}], "agreement_of_the_functionals_on_the_changes": {"margin": 0.1, "all methods": {"on_each_atom's_sign": {"agree": 2, "disagree": 0, "too_close_to_tell": 1}, "on_each_pair's_order": {"agree": 3, "disagree": 0}}, "LAK against r²SCAN": {"on_each_atom's_sign": {"agree": 2, "disagree": 0, "too_close_to_tell": 1}, "on_each_pair's_order": {"agree": 3, "disagree": 0}, "mean_difference": -0.00667, "mean_absolute_difference_as_percent_of_the_mean_size": 2.5, "mean_absolute_difference_in_changes_between_atoms_as_percent_of_their_mean_size": 1.9}, "PBEsol against r²SCAN": {"on_each_atom's_sign": {"agree": 2, "disagree": 0, "too_close_to_tell": 1}, "on_each_pair's_order": {"agree": 3, "disagree": 0}, "mean_difference": -0.02, "mean_absolute_difference_as_percent_of_the_mean_size": 7.6, "mean_absolute_difference_in_changes_between_atoms_as_percent_of_their_mean_size": 9.4}}, "median minutes for one hole on 32 CPUs, with each functional starting from the last one's orbitals": {"PBEsol": 21.8, "r²SCAN": 13.7, "LAK": 14.2}, "run_times": ["single points of the ground state in VASP, in PBEsol, then r²SCAN, then LAK, 2 runs (285 to 286 atoms): 4,298 to 4,732 s each on 32 vCPUs (AMD EPYC).", "single points with a core hole in VASP, in PBEsol, then r²SCAN, then LAK, 13 runs (285 to 286 atoms): 1,778 to 4,060 s each on 32 vCPUs (AMD EPYC, Intel Xeon)."]}